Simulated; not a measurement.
{"formula": "CdSb", "space_group": "Pbca", "property": "a calculation that gave no result", "of": "the electronic and static permittivities, Born charges and optical vibrations at Γ", "method": {"name": "the dielectric response, starting from the crystal as relaxed in HSE06", "program": "our DFT code", "in_general": "Perturbation theory gives the electronic permittivity and Born charges, without dispersion corrections. Where it can't take the ground state's functional, the crystal is relaxed in another. Harmonic vibrations give the ions' part. Against measurements, r²SCAN's electronic permittivity was typically 5% off (HSE06's 2%), at worst 31% high or 66% low, and the top frequency 3%. Across 120 crystals, r²SCAN's static permittivity was typically 4% off below 20, and 21% above. Our DFT code gives the electrons' response and force constants. A repeat uses VASP. Our own scripts take slopes where VASP gives only forces or Berry phases, impose symmetry and sum rules, find the modes, and apply Gonze and Lee's formulas."}, "notes": ["Its times may leave out other runs that it had begun."], "structure": {"cell": {"a": 6.523, "b": 8.337, "c": 8.647}, "sites": [["Cd", "8c", 0.0467, 0.1217, 0.1338], ["Sb", "8c", 0.1386, 0.5728, 0.897]], "relaxed_in": "HSE06", "starting_structure": "a measured one from the Crystallography Open Database"}, "notes_on_the_results": {"notes": ["It was stopped before it finished."]}, "run_times": {"this_calculation": ["Our DFT code, HSE06 DFPT Γ-point phonons with their ground state (16 atoms, 12 k-points): 29 min on 16 vCPUs (AMD EPYC).", "Our DFT code, r²SCAN DFPT Γ-point phonons with their ground state, 2 runs (16 atoms): 2.2 min (12 k-points) and 15 min (72 k-points) on 16 vCPUs.", "Our DFT code, HSE06 DFPT permittivity and Born charges with their ground state, unfinished (16 atoms, 16 k-points): 5.0 h on 16 vCPUs (Intel Xeon).", "Together these used 93 vCPU-hours."]}}